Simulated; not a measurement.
{"material": "amorphous Ba₃₈Hf₃₈Zr₂₄ oxide", "family": "amorphous high-κ oxides", "design": {"base": "Hf", "second": "Zr", "second_percent": 24, "third": "Ba", "third_percent": 38, "fourth": null, "fourth_percent": 0, "nitrogen": 0}, "nominal_atomic_percent": {"Ba": 14.5, "Hf": 14.5, "O": 61.83, "Zr": 9.16}, "method": "One cell of this glass, which learned potentials quenched from the melt and DFT then relaxed. One cell's values scatter about the glass's. Springs kept the hot anions from pairing. So fast a quench leaves more disorder than a real glass has, and the composition may really crystallise or unmix. VASP then calculated the cells in r²SCAN+rVV10 at one k-point, without spin. A cell counts as relaxed if no force is over 0.15 eV/Å. A learned potential proposes how the ions follow a strain or a field, and directions in which it slides are pinned. That can leave one cell's modulus a fifth too high. The moduli are Voigt's averages, an upper bound. Neighbours are counted within 1.32 times the cation's usual distance to its three nearest anions, and their means are over the cations. The mean bond length averages each kind of bond's median. The formation energy is from the elements' crystals and molecules, whose runs had their own cutoff and k-meshes, with no correction. The electrons' responses are plain r²SCAN's. The spectrum is of independent electrons on a finer mesh, with the empty bands raised by HSE06's shift. Tauc's line is fitted where α is 30,000 to 200,000 per cm, and no gap is given where it ends well below the cells' lowest transitions. The index is at 633 nm, from ε∞ in a finite field, with that spectrum's dispersion.", "check_against_measurements": {"summary": "Against measurements on dense films and bulk glasses of oxides and oxynitrides, this method's mean error, and its root-mean-square error in a change, were: density 1% low and 5% (45 cases); Young's modulus 18% low and 21% (29 cases); index 1% high and 3% (34 cases); dielectric constant κ 3% low and 37% (76 cases); Tauc gap 13% low and 23% (31 cases, and 1 with no value). Over amorphous materials of all sorts, they were 1% high and 2% for 50 bond lengths, and 1% high and 13% for 53 coordination numbers. No formation energy or thermal conductivity was compared.", "properties": {"density": {"bar": "met", "least_change_taken_as_resolved": "12%"}, "Young's modulus": {"bar": "missed, with an error in a change of 21% (23% among films), against a bar of 11% and 64% for predicting no change", "least_change_taken_as_resolved": "26%"}, "refractive index": {"bar": "missed, with an error in a change of 4.1% among films, against a bar of 3.5% and 19% for predicting no change", "least_change_taken_as_resolved": "7%"}, "dielectric constant κ": {"bar": "missed, with an error in a change of 37% (45% among films), against a bar of 15% and 90% for predicting no change", "least_change_taken_as_resolved": "57%"}, "Tauc gap": {"bar": "missed, with an error in a change of 23%, against a bar of 9% and 39% for predicting no change", "least_change_taken_as_resolved": "26%"}, "mean bond length": {"bar": "missed, with an error in a change of 2.7% among films, against a bar of 2% and 22% for predicting no change", "least_change_taken_as_resolved": "4%"}, "mean coordination number": {"bar": "missed, with an error in a change of 13% (15% among films), against a bar of 10% and 69% for predicting no change", "least_change_taken_as_resolved": "17%"}}}, "atoms_in_the_cell": {"Ba": 14, "Hf": 14, "O": 60, "Zr": 9}, "density_g_per_cm3": 6.712, "youngs_modulus_gpa": 87.685, "mean_coordination": 6.459, "mean_bond_length_angstrom": 2.379, "formation_energy_ev_per_atom": -3.557, "static_dielectric_constant": 16.327, "refractive_index": 1.981, "tauc_gap_ev": 4.999, "bulk_modulus_gpa": 70.826, "shear_modulus_gpa": 33.89, "electronic_dielectric_constant": 3.809, "hse06_gap_between_levels_at_gamma_ev": 4.8, "failures": [], "structure_from_the_learned_potential": {"cubic_cell_side_angstrom": 11.621, "positions_angstrom": {"Ba": [[0.488, 7.106, 1.08], [1.085, 5.193, 4.796], [10.003, 0.686, 4.891], [11.479, 8.524, 4.852], [6.284, 5.511, 4.619], [9.612, 10.101, 8.305], [6.276, 0.904, 7.014], [2.204, 1.73, 3.961], [3.767, 2.175, 10.193], [6.029, 1.226, 2.252], [9.638, 4.03, 3.396], [10.02, 10.856, 0.876], [6.517, 5.027, 8.914], [2.981, 10.99, 1.059]], "Hf": [[9.615, 6.64, 7.72], [4.133, 7.453, 7.004], [3.833, 6.332, 10.795], [0.851, 0.027, 9.88], [6.903, 11.077, 10.605], [3.683, 4.092, 1.766], [9.377, 3.515, 6.923], [6.491, 5.268, 1.124], [3.471, 4.243, 7.473], [7.938, 7.934, 10.964], [3.495, 7.066, 3.088], [4.366, 9.439, 9.591], [0.839, 5.68, 8.578], [7.372, 9.105, 5.673]], "O": [[3.532, 5.082, 3.603], [8.607, 9.791, 10.673], [8.234, 3.108, 8.596], [5.418, 6.805, 2.214], [10.522, 0.297, 10.051], [5.228, 11.32, 9.462], [6.227, 9.105, 10.464], [10.974, 1.627, 2.338], [1.508, 3.794, 8.469], [1.57, 7.352, 3.332], [1.694, 3.475, 2.022], [1.782, 6.848, 10.099], [11.493, 7.658, 8.281], [6.146, 10.289, 4.569], [2.082, 9.907, 5.18], [4.804, 2.889, 7.917], [7.526, 8.573, 1.333], [11.036, 5.254, 7.075], [2.283, 6.196, 7.143], [10.186, 9.114, 2.741], [4.05, 9.052, 2.528], [5.709, 3.897, 2.423], [10.384, 6.429, 3.598], [2.351, 3.24, 6.05], [7.674, 7.789, 4.219], [6.106, 6.807, 11.357], [8.383, 7.022, 9.251], [4.004, 11.367, 6.251], [4.524, 7.397, 9.07], [8.328, 2.601, 5.536], [0.358, 9.655, 10.859], [7.771, 4.496, 11.355], [8.363, 5.292, 6.873], [1.814, 1.042, 8.418], [5.893, 8.528, 6.901], [7.966, 5.587, 2.445], [8.435, 10.748, 6.081], [10.982, 4.625, 1.178], [9.162, 8.135, 6.56], [3.633, 4.9, 9.408], [2.945, 6.096, 1.096], [2.986, 9.075, 7.92], [7.871, 0.277, 8.971], [10.265, 2.891, 11.089], [4.738, 4.604, 0.067], [0.575, 10.33, 8.177], [0.857, 0.655, 5.944], [4.861, 5.574, 6.794], [3.838, 8.497, 11.367], [3.907, 2.122, 1.268], [11.065, 3.06, 5.579], [7.925, 0.973, 11.526], [3.888, 0.056, 3.357], [1.259, 1.24, 11.462], [10.515, 2.107, 8.011], [9.42, 6.93, 0.402], [10.696, 5.465, 9.644], [2.636, 10.491, 10.047], [4.065, 7.782, 4.952], [5.631, 10.781, 0.731]], "Zr": [[8.917, 7.5, 2.675], [0.732, 2.362, 7.14], [5.515, 8.645, 1.067], [1.256, 8.731, 9.336], [4.171, 10.115, 4.506], [0.185, 2.678, 0.933], [9.067, 1.73, 9.834], [9.719, 4.93, 11.265], [2.17, 10.936, 6.864]]}}, "structure_relaxed_by_dft": {"cubic_cell_side_angstrom": 11.534, "positions_angstrom": {"Ba": [[0.501, 7.111, 1.118], [1.029, 5.089, 4.651], [9.888, 0.603, 4.757], [11.418, 8.428, 4.941], [6.291, 5.386, 4.61], [9.558, 10.047, 8.251], [6.267, 0.912, 6.97], [2.13, 1.63, 3.885], [3.79, 2.153, 10.138], [6.022, 1.13, 2.363], [9.525, 3.947, 3.294], [9.971, 10.791, 0.894], [6.435, 4.985, 8.853], [2.947, 10.898, 1.038]], "Hf": [[9.541, 6.564, 7.677], [4.063, 7.37, 6.942], [3.786, 6.288, 10.703], [0.872, 0.06, 9.801], [6.875, 11.018, 10.553], [3.677, 4.026, 1.796], [9.243, 3.47, 6.804], [6.433, 5.209, 1.11], [3.423, 4.178, 7.371], [7.88, 7.89, 10.901], [3.493, 6.989, 3.083], [4.384, 9.386, 9.439], [0.843, 5.625, 8.485], [7.288, 9.057, 5.675]], "O": [[3.549, 5.017, 3.631], [8.569, 9.734, 10.611], [8.088, 3.051, 8.458], [5.402, 6.733, 2.211], [10.464, 0.333, 10.002], [5.207, 11.28, 9.397], [6.195, 9.049, 10.367], [10.921, 1.6, 2.272], [1.482, 3.737, 8.365], [1.573, 7.296, 3.376], [1.675, 3.482, 2.064], [1.742, 6.774, 10.046], [11.424, 7.6, 8.19], [6.153, 10.239, 4.469], [2.082, 9.844, 5.131], [4.77, 2.857, 7.837], [7.471, 8.524, 1.344], [10.952, 5.195, 6.974], [2.263, 6.147, 7.039], [10.082, 9.123, 2.853], [3.99, 8.963, 2.497], [5.706, 3.827, 2.419], [10.298, 6.374, 3.594], [2.31, 3.165, 5.953], [7.58, 7.702, 4.244], [6.046, 6.758, 11.266], [8.336, 6.902, 9.238], [4.003, 11.264, 6.236], [4.508, 7.312, 8.984], [8.175, 2.596, 5.391], [0.423, 9.631, 10.848], [7.716, 4.456, 11.246], [8.268, 5.257, 6.794], [1.801, 1.043, 8.302], [5.764, 8.631, 6.926], [7.934, 5.567, 2.378], [8.351, 10.7, 6.072], [10.961, 4.655, 1.144], [9.035, 8.088, 6.564], [3.553, 4.852, 9.314], [2.942, 6.074, 1.121], [2.919, 8.966, 7.844], [7.827, 0.289, 8.928], [10.19, 2.924, 11.01], [4.678, 4.537, 0.058], [0.564, 10.25, 8.137], [0.764, 0.594, 5.888], [4.835, 5.519, 6.733], [3.793, 8.455, 11.228], [3.864, 2.065, 1.344], [10.911, 2.991, 5.473], [7.882, 0.992, 11.49], [3.876, 0.027, 3.341], [1.332, 1.311, 11.334], [10.382, 2.102, 7.943], [9.406, 6.948, 0.421], [10.609, 5.418, 9.52], [2.651, 10.445, 9.897], [4.106, 7.74, 4.919], [5.592, 10.701, 0.748]], "Zr": [[8.843, 7.48, 2.71], [0.673, 2.331, 7.032], [5.459, 8.579, 1.059], [1.273, 8.673, 9.293], [4.162, 10.011, 4.503], [0.214, 2.696, 0.888], [9.004, 1.762, 9.753], [9.647, 4.968, 11.178], [2.156, 10.865, 6.833]]}}, "run_times": ["melt and quench on the learned potential PET-MAD-S 1.6 (with VASP's single points, to correct its pressure), 6 runs (97 to 102 atoms): 5,033 to 22,334 s each on 4 vCPUs (AMD EPYC, Intel Xeon).", "r²SCAN+rVV10 relaxation in VASP, 6 runs (97 to 102 atoms): 561 to 1,966 s each on 16 vCPUs (AMD EPYC, Intel Xeon).", "r²SCAN response to a field in VASP, 4 runs (97 to 102 atoms): 1,364 to 3,270 s each on 16 vCPUs (AMD EPYC, Intel Xeon).", "r²SCAN+rVV10 force constants in VASP, 4 runs (97 to 102 atoms): 651 to 1,901 s each on 16 vCPUs (AMD EPYC, Intel Xeon).", "r²SCAN+rVV10 elastic constants in VASP, 6 runs (97 to 102 atoms): 1,310 to 1,882 s each on 16 vCPUs (AMD EPYC, Intel Xeon).", "HSE06 levels in VASP, 4 runs (97 to 102 atoms): 340 to 474 s each on 16 vCPUs (AMD EPYC, Intel Xeon).", "r²SCAN optical spectrum in VASP, 4 runs (97 to 102 atoms): 792 to 1,245 s each on 16 vCPUs (AMD EPYC, Intel Xeon)."]}